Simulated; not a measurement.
{"formula": "SiP2", "space_group": "Pbam", "property": "point defect", "of": {"defect": "C on P's site", "site": ["P", "4h", 0.0422, 0.8849, 0.5]}, "method": {"name": "HSE06 supercell at one k-point, with the atoms held where r²SCAN+rVV10 left them after a search in PBEsol, and corrected for its size", "program": "VASP 6.6.1, with our DFT code for the band gap and the permittivities, and pydefect 0.10.1 for the correction", "known_error": "Only two deep acceptors' levels were checked, which were 0.06 and 0.13 eV deeper than measured."}, "notes": ["Only the nearest neighbours are listed, so longer bonds may be left out.", "The remaining notes are on the crystal's structure and ground state.", "The gap in r²SCAN+rVV10 is typically 20 to 30% too narrow, by our tests."], "caution": "Some of these results are doubtful; see the notes after them.", "values": {"host_band_gap_eV": 1.88, "stable_charges": [0, -1], "transition_levels": [{"charges": "0/-1", "above_valence_band_eV": 0.67, "below_conduction_band_eV": 1.2}]}, "structure": {"cell": {"a": 9.917, "b": 14.535, "c": 3.439}, "sites": [["Si", "4g", 0.093, 0.1505, 0], ["Si", "4h", 0.1895, 0.7661, 0.5], ["P", "4g", 0.1709, 0.2959, 0], ["P", "4g", 0.2277, 0.5529, 0], ["P", "4h", 0.0422, 0.8849, 0.5], ["P", "4h", 0.1109, 0.6145, 0.5]], "relaxed_in": "r²SCAN+rVV10", "starting_structure": "a calculated one from the Materials Project"}, "ground_state": {"method": "r²SCAN+rVV10", "program": "our DFT code", "energy_above_hull_meV_per_atom": 23, "magnetic_order": "none"}, "notes_on_the_results": {"notes": ["Charges from +1 to −1 were calculated, in a supercell of 72 atoms whose images lie 9.9 Å apart. There, at one mean-value k-point, away from Γ, VASP relaxed eleven defect structures with PBEsol, and then, with r²SCAN+rVV10, the best at each charge that the defect held. A relaxation stops, often at its first step in the second functional, once it is predicted to gain under 4 meV more in the first or 8 meV in the second, and that gain is counted. One that runs out of steps may have up to 50 meV left. The size correction (after Kumagai and Oba) uses a static permittivity of 7.4 to 10.9 by axis. Of three sites it is on the one that is lowest at a charge of −1, by 0.23 and 0.78 eV in PBEsol. Its other charges were started only there, and on another site its levels may differ. Of the four sites that P has, only three were calculated.", "VASP then ran HSE06 on two of the defect's structures and on the perfect cell, with the atoms held. Those are the states that were stable in r²SCAN or might become so, and the hybrid hasn't tested any other charge. The valence-band top is the perfect cell's highest level, moved by r²SCAN's step from its k-point to the true top, and the gap of 1.9 eV is HSE06's by our DFT code.", "As the Fermi level rises through the gap, the defect's charge goes from 0 to −1. (0/−1) lies 0.67 eV above the valence-band top and 1.20 eV below the conduction-band bottom. No positive state was found to be stable in the gap.", "Counting from the valence-band top, the study from r²SCAN+rVV10's energies, in the same gap, has (0/−1) at 0.71 eV.", "At a charge of −1, it has 3 Si at 1.82 Å, where P had 3 Si at 2.25 Å, and lies 0.5 Å off the site. At a charge of 0, with one unpaired electron and 59% of the atoms' spin on one C, it has 3 Si at 1.86 Å, where P had 3 Si at 2.25 Å, and lies 0.7 Å off the site.", "The remaining notes are on the crystal's structure and ground state.", "The crystal lies 23 meV per atom above another structure of this formula, a measured one (COD 8104412) in space group Pa-3, whose strongest bonds, judged by their lengths, form a three-dimensional network."]}, "run_times": {"this_property": ["Our DFT code, r²SCAN single point (24 atoms, 20 k-points): 10 s on 4 vCPUs (AMD EPYC).", "Our DFT code, r²SCAN single point (24 atoms, 84 k-points): 7 s on 16 vCPUs (AMD EPYC).", "Our DFT code, r²SCAN single point with band energies, 2 runs (24 atoms, 20 k-points): 8 s (bands at 24 k-points) and 10 s (bands at 43 k-points) on 16 vCPUs (AMD EPYC).", "Our DFT code, r²SCAN single point with band energies, 2 runs (24 atoms): 11 s (20 k-points, bands at 7 k-points) and 17 s (42 k-points, bands at 4 k-points) on 4 vCPUs.", "Our DFT code, HSE06 single point with band energies (24 atoms, 32 k-points, bands at 4 k-points): 3.3 min on 32 vCPUs (Intel Xeon).", "Our DFT code, r²SCAN DFPT Γ-point phonons, permittivity and Born charges with their ground state (24 atoms, 60 k-points, further k-points of its own for the field's response): 89 s on 16 vCPUs (AMD EPYC).", "pydefect, finite-size charge corrections, 11 runs: 2 to 3 s each on 4 vCPUs (AMD EPYC), summing to 23 s.", "Its runs, timed or not, include those on the perfect crystal, and the semilocal search for the defect's structures."]}}